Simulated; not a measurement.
{"material": "monolayer GaTe on Mo(110)", "family": "contacts to monolayer semiconductors", "design": {"channel": "GaTe", "contact": "Mo", "face": null}, "system": "monolayer GaTe on Mo(110)", "channel": "GaTe", "contact": "Mo", "contact_structure": "bcc", "contact_face": "(110)", "method": "One unstrained sheet on a slab of the contact, relaxed in r²SCAN+rVV10 by our DFT code, with 0.1 eV of Gaussian smearing, from a structure that the learned potential PET-MAD had chosen and relaxed. The free sheet's HSE06 band edges, with spin–orbit shifts from r²SCAN in VASP, are placed by the electrostatic potential at the sheet's innermost atoms. The values are the cells' weighted mean.", "check_against_measurements": {"summary": "Against published spectra of 18 monolayers on clean conductors (such as those of Bruix et al.), hole barriers were 0.20 eV off (root mean square, and 0.64 at worst), and the change from one channel to another 0.13 eV off, while three monolayer transistors' electron barriers (Xing et al. and Liu et al.) were 0.16 to 0.63 eV under the calculated ones. The change from one contact to another is much less sure: in those spectra it was 0.23 eV off, no better than predicting no change (0.20), and in devices, mostly of thicker flakes that were calculated as one sheet, it was 0.34 eV off against 0.42, a gain that rests on one laboratory's series, with only 5 of 14 large calculated changes measured at half their size or more. One more measured contact gave no result, as its relaxation didn't settle. A later comparison, with one spectrum each of MoSSe, WSSe, PtTe₂, phosphorene, arsenene and PbI₂ (such as that of Sakano et al.), was worse: their hole barriers were 0.38 eV off (0.73 for phosphorene), and a change of channel 0.41 eV, against 0.73 for predicting none. Beyond those, only the dichalcogenides of Mo and W, PtSe₂, InSe and GaSe were compared. The other properties, the metallic compounds and most of the other contacts weren't.", "properties": {"electron barrier": {"bar": "missed, with an error of 0.23 eV in a change of contact in spectra, against 0.20 for predicting no change, though it met the bar in devices and, over all the spectra, for a change of channel", "least_change_taken_as_resolved": "0.45 eV"}, "hole barrier": {"bar": "missed, with an error of 0.23 eV in a change of contact in spectra, against 0.20 for predicting no change, though it met the bar in devices and, over all the spectra, for a change of channel", "least_change_taken_as_resolved": "0.45 eV"}}, "failed": {"a barrier's change between two contacts, against spectra": "an error in a change of 0.23 eV, against a bar of 0.40 and 0.20 for predicting no change, though it beat that against devices"}}, "limits": "This is an ideal, clean and static contact to an undoped sheet, unlike a metal that is evaporated straight onto one. The free sheet's edges are moved rigidly, which leaves out the contact's screening of the gap and the mixing of their states. Barriers read from transistors can be far lower. Only pure Fe, Co and Ni have spin, and no charge density wave is looked for, though a contact's free top layer can relax into one. The sheet can shift one thin slab's work function by up to about 0.3 eV.", "caution": "Some of these results are doubtful; see the notes after them.", "definitions": "The electron barrier is the sheet's conduction edge less the Fermi level, and the hole barrier the Fermi level less its valence edge. The spacing is between the two facing planes of atoms. The work of separation parts the two without letting either relax.", "free_sheet": {"structure": "GaSe type", "lattice_A": [4.064, 4.064], "ionisation_energy_eV": 5.626, "electron_affinity_eV": 3.504}, "values": {"electron_barrier_eV": 0.66, "hole_barrier_eV": 1.463, "work_function_of_slab_underside_eV": 4.621, "vacuum_level_change_on_adding_sheet_eV": -0.412, "rigid_work_of_separation_J_per_m2": 1.359, "spacing_between_outer_planes_A": 2.55}, "cells": [{"contact_thickness": "4 planes", "contact_strains": [0.0395, -0.0156], "area_A2": 57.21, "weight": 0.5, "values": {"electron_barrier_eV": 0.665, "hole_barrier_eV": 1.458, "work_function_of_slab_underside_eV": 4.592, "vacuum_level_change_on_adding_sheet_eV": -0.379, "rigid_work_of_separation_J_per_m2": 1.377, "spacing_between_outer_planes_A": 2.545}, "largest_force_eV_per_A": 0.017, "structure_from_learned_potential": {"cell_A": [[-0.0, 7.039, 0.0], [-8.128, 0.0, 0.0], [0.0, 0.0, 28.215]], "symbols": ["Ga", "Ga", "Te", "Te", "Ga", "Ga", "Te", "Te", "Ga", "Ga", "Te", "Te", "Ga", "Ga", "Te", "Te", "Mo", "Mo", "Mo", "Mo", "Mo", "Mo", "Mo", "Mo", "Mo", "Mo", "Mo", "Mo", "Mo", "Mo", "Mo", "Mo", "Mo", "Mo", "Mo", "Mo", "Mo", "Mo", "Mo", "Mo", "Mo", "Mo", "Mo", "Mo", "Mo", "Mo", "Mo", "Mo"], "positions_A": [[-4.138, 6.579, 19.838], [-4.127, 6.565, 17.372], [-4.197, 8.899, 21.162], [-4.267, 8.928, 15.945], [-6.262, 10.028, 19.88], [-6.307, 9.952, 17.426], [-6.209, 12.432, 21.055], [-6.19, 12.369, 16.212], [-0.131, 6.604, 19.831], [-0.1, 6.628, 17.375], [-0.148, 8.888, 21.215], [-0.207, 8.874, 15.822], [-2.151, 10.038, 19.861], [-2.187, 10.005, 17.368], [-2.13, 12.409, 21.109], [-2.07, 12.382, 16.026], [0.006, 0.004, 13.463], [-1.028, 4.398, 13.486], [-2.03, 1.757, 13.474], [-3.033, 6.163, 13.479], [-4.077, 3.51, 13.482], [-5.07, 0.859, 13.467], [-6.101, 5.28, 13.499], [-7.119, 2.667, 13.447], [-6.604, 0.44, 11.35], [-7.62, 4.839, 11.35], [-0.508, 2.2, 11.35], [-1.524, 6.599, 11.35], [-2.54, 3.959, 11.35], [-3.556, 1.32, 11.35], [-4.572, 5.719, 11.35], [-5.588, 3.08, 11.35], [-5.08, 0.88, 9.088], [-6.096, 5.279, 9.088], [-7.112, 2.64, 9.088], [0.0, 0.0, 9.088], [-1.016, 4.399, 9.088], [-2.032, 1.76, 9.088], [-3.048, 6.159, 9.088], [-4.064, 3.519, 9.088], [-3.556, 1.32, 7.0], [-4.572, 5.719, 7.0], [-5.588, 3.08, 7.0], [-6.604, 0.44, 7.0], [-7.62, 4.839, 7.0], [-0.508, 2.2, 7.0], [-1.524, 6.599, 7.0], [-2.54, 3.959, 7.0]]}, "structure_after_dft": {"cell_A": [[-0.0, 7.039, 0.0], [-8.128, 0.0, 0.0], [0.0, 0.0, 28.215]], "symbols": ["Ga", "Ga", "Te", "Te", "Ga", "Ga", "Te", "Te", "Ga", "Ga", "Te", "Te", "Ga", "Ga", "Te", "Te", "Mo", "Mo", "Mo", "Mo", "Mo", "Mo", "Mo", "Mo", "Mo", "Mo", "Mo", "Mo", "Mo", "Mo", "Mo", "Mo", "Mo", "Mo", "Mo", "Mo", "Mo", "Mo", "Mo", "Mo", "Mo", "Mo", "Mo", "Mo", "Mo", "Mo", "Mo", "Mo"], "positions_A": [[-4.158, 6.575, 19.881], [-4.14, 6.57, 17.414], [-4.22, 8.912, 21.137], [-4.272, 8.909, 15.946], [-6.281, 10.054, 19.868], [-6.311, 9.941, 17.411], [-6.219, 12.429, 21.09], [-6.185, 12.372, 16.214], [-0.131, 6.582, 19.849], [-0.084, 6.621, 17.39], [-0.17, 8.896, 21.164], [-0.225, 8.865, 15.836], [-2.182, 10.056, 19.851], [-2.2, 10.024, 17.361], [-2.139, 12.409, 21.116], [-2.069, 12.396, 16.025], [0.008, 0.011, 13.471], [-1.031, 4.377, 13.472], [-2.026, 1.753, 13.443], [-3.031, 6.172, 13.459], [-4.075, 3.514, 13.468], [-5.033, 0.863, 13.45], [-6.096, 5.286, 13.486], [-7.142, 2.652, 13.43], [-6.604, 0.44, 11.33], [-7.62, 4.839, 11.33], [-0.508, 2.2, 11.33], [-1.524, 6.599, 11.33], [-2.54, 3.959, 11.33], [-3.556, 1.32, 11.33], [-4.572, 5.719, 11.33], [-5.588, 3.08, 11.33], [-5.08, 0.88, 9.106], [-6.096, 5.279, 9.106], [-7.112, 2.64, 9.106], [0.0, 0.0, 9.106], [-1.016, 4.399, 9.106], [-2.032, 1.76, 9.106], [-3.048, 6.159, 9.106], [-4.064, 3.519, 9.106], [-3.556, 1.32, 7.015], [-4.572, 5.719, 7.015], [-5.588, 3.08, 7.015], [-6.604, 0.44, 7.015], [-7.62, 4.839, 7.015], [-0.508, 2.2, 7.015], [-1.524, 6.599, 7.015], [-2.54, 3.959, 7.015]]}}, {"contact_thickness": "5 planes", "contact_strains": [0.0395, -0.0156], "area_A2": 57.21, "weight": 0.5, "values": {"electron_barrier_eV": 0.655, "hole_barrier_eV": 1.468, "work_function_of_slab_underside_eV": 4.649, "vacuum_level_change_on_adding_sheet_eV": -0.445, "rigid_work_of_separation_J_per_m2": 1.341, "spacing_between_outer_planes_A": 2.554}, "largest_force_eV_per_A": 0.021, "structure_from_learned_potential": {"cell_A": [[-0.0, 7.039, 0.0], [-8.128, 0.0, 0.0], [0.0, 0.0, 30.434]], "symbols": ["Ga", "Ga", "Te", "Te", "Ga", "Ga", "Te", "Te", "Ga", "Ga", "Te", "Te", "Ga", "Ga", "Te", "Te", "Mo", "Mo", "Mo", "Mo", "Mo", "Mo", "Mo", "Mo", "Mo", "Mo", "Mo", "Mo", "Mo", "Mo", "Mo", "Mo", "Mo", "Mo", "Mo", "Mo", "Mo", "Mo", "Mo", "Mo", "Mo", "Mo", "Mo", "Mo", "Mo", "Mo", "Mo", "Mo", "Mo", "Mo", "Mo", "Mo", "Mo", "Mo", "Mo", "Mo"], "positions_A": [[-12.275, 6.578, 22.063], [-12.261, 6.569, 19.598], [-12.33, 8.899, 23.384], [-12.399, 8.931, 18.169], [-14.394, 10.024, 22.098], [-14.441, 9.957, 19.644], [-14.349, 12.43, 23.271], [-14.329, 12.378, 18.439], [-8.271, 6.603, 22.049], [-8.246, 6.631, 19.596], [-8.28, 8.885, 23.434], [-8.342, 8.874, 18.039], [-10.283, 10.04, 22.084], [-10.316, 10.003, 19.592], [-10.266, 12.41, 23.334], [-10.209, 12.381, 18.249], [0.006, 0.004, 15.686], [-1.027, 4.398, 15.711], [-2.03, 1.758, 15.697], [-3.034, 6.16, 15.703], [-4.075, 3.51, 15.706], [-5.07, 0.859, 15.691], [-6.103, 5.281, 15.726], [-7.116, 2.667, 15.67], [-6.604, 0.44, 13.566], [-7.62, 4.839, 13.566], [-0.508, 2.2, 13.566], [-1.524, 6.599, 13.566], [-2.54, 3.959, 13.566], [-3.556, 1.32, 13.566], [-4.572, 5.719, 13.566], [-5.588, 3.08, 13.566], [-5.08, 0.88, 11.329], [-6.096, 5.279, 11.329], [-7.112, 2.64, 11.329], [0.0, 0.0, 11.329], [-1.016, 4.399, 11.329], [-2.032, 1.76, 11.329], [-3.048, 6.159, 11.329], [-4.064, 3.519, 11.329], [-3.556, 1.32, 9.094], [-4.572, 5.719, 9.094], [-5.588, 3.08, 9.094], [-6.604, 0.44, 9.094], [-7.62, 4.839, 9.094], [-0.508, 2.2, 9.094], [-1.524, 6.599, 9.094], [-2.54, 3.959, 9.094], [-2.032, 1.76, 7.0], [-3.048, 6.159, 7.0], [-4.064, 3.519, 7.0], [-5.08, 0.88, 7.0], [-6.096, 5.279, 7.0], [-7.112, 2.64, 7.0], [0.0, 0.0, 7.0], [-1.016, 4.399, 7.0]]}, "structure_after_dft": {"cell_A": [[-0.0, 7.039, 0.0], [-8.128, 0.0, 0.0], [0.0, 0.0, 30.434]], "symbols": ["Ga", "Ga", "Te", "Te", "Ga", "Ga", "Te", "Te", "Ga", "Ga", "Te", "Te", "Ga", "Ga", "Te", "Te", "Mo", "Mo", "Mo", "Mo", "Mo", "Mo", "Mo", "Mo", "Mo", "Mo", "Mo", "Mo", "Mo", "Mo", "Mo", "Mo", "Mo", "Mo", "Mo", "Mo", "Mo", "Mo", "Mo", "Mo", "Mo", "Mo", "Mo", "Mo", "Mo", "Mo", "Mo", "Mo", "Mo", "Mo", "Mo", "Mo", "Mo", "Mo", "Mo", "Mo"], "positions_A": [[-12.286, 6.57, 22.092], [-12.274, 6.559, 19.629], [-12.356, 8.91, 23.34], [-12.412, 8.898, 18.171], [-14.417, 10.052, 22.073], [-14.456, 9.938, 19.617], [-14.348, 12.426, 23.296], [-14.32, 12.37, 18.424], [-8.261, 6.581, 22.059], [-8.232, 6.608, 19.601], [-8.303, 8.895, 23.373], [-8.364, 8.855, 18.054], [-10.316, 10.055, 22.06], [-10.337, 10.02, 19.573], [-10.27, 12.407, 23.328], [-10.216, 12.387, 18.242], [0.015, 0.01, 15.672], [-1.038, 4.383, 15.678], [-2.021, 1.758, 15.652], [-3.027, 6.175, 15.67], [-4.074, 3.51, 15.673], [-5.035, 0.874, 15.661], [-6.099, 5.28, 15.694], [-7.141, 2.648, 15.645], [-6.604, 0.44, 13.544], [-7.62, 4.839, 13.544], [-0.508, 2.2, 13.544], [-1.524, 6.599, 13.544], [-2.54, 3.959, 13.544], [-3.556, 1.32, 13.544], [-4.572, 5.719, 13.544], [-5.588, 3.08, 13.544], [-5.08, 0.88, 11.336], [-6.096, 5.279, 11.336], [-7.112, 2.64, 11.336], [0.0, 0.0, 11.336], [-1.016, 4.399, 11.336], [-2.032, 1.76, 11.336], [-3.048, 6.159, 11.336], [-4.064, 3.519, 11.336], [-3.556, 1.32, 9.12], [-4.572, 5.719, 9.12], [-5.588, 3.08, 9.12], [-6.604, 0.44, 9.12], [-7.62, 4.839, 9.12], [-0.508, 2.2, 9.12], [-1.524, 6.599, 9.12], [-2.54, 3.959, 9.12], [-2.032, 1.76, 7.031], [-3.048, 6.159, 7.031], [-4.064, 3.519, 7.031], [-5.08, 0.88, 7.031], [-6.096, 5.279, 7.031], [-7.112, 2.64, 7.031], [0.0, 0.0, 7.031], [-1.016, 4.399, 7.031]]}}], "notes_on_the_results": {"notes": ["the sheet is chemically bound, by over 1 J/m², so mixed states may lie in its gap, and the barriers only say where the free sheet's edges would lie"]}, "run_times": ["starting structure from the learned potential PET-MAD, 2 runs (48 to 56 atoms): 27 to 41 s each on 16 vCPUs (AMD EPYC).", "r²SCAN+rVV10 relaxation in our DFT code, 2 runs (48 to 56 atoms): 194 to 391 s each on 16 vCPUs (AMD EPYC, Intel Xeon).", "r²SCAN+rVV10 single point in our DFT code, 2 runs (48 to 56 atoms): 117 to 169 s each on 16 vCPUs (AMD EPYC, Intel Xeon).", "r²SCAN+rVV10 single points on the whole and its two parts in our DFT code, 2 runs (48 to 56 atoms): 98 to 152 s each on 16 vCPUs (AMD EPYC)."]}